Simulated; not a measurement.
{"formula": "Fr5TlF6", "space_group": "C2/m", "property": "refractive index and optical absorption", "method": {"name": "r²SCAN by independent particles, moved to HSE06's gap, without excitons, local fields, phonons or spin–orbit coupling", "program": "dft", "known_error": "In our tests on 54 crystals with direct gaps over 1.2 eV, it missed the refractive index measured below the gap by 3% on average, while Abbe numbers were about a quarter too high, and absorption near the edge was often only half the measured."}, "notes": ["The onsets share the error of HSE06's gap. In our tests on ten halides of Tl or Pb, HSE06 without spin–orbit coupling missed the measured gap by 0.3 eV on average, either way.", "In our tests on five halides of Tl or Pb, HSE06's gap with the coupling was 0.4 to 1.0 eV narrower than the measured one.", "Coordinates of k are in the reciprocal axes of the conventional cell.", "The remaining notes are on the crystal's structure and ground state.", "Nearly all the compounds of Fr from which the hull is built are copies of like elements' compounds, so a missing competing phase is likelier than usual.", "Without spin–orbit coupling, the gap in r²SCAN of a halide of Tl or Pb is typically about 10% too narrow.", "With spin–orbit coupling a gap in r²SCAN is usually too narrow, so it needn't be nearer the real one than the gap without."], "caution": "Some of these results are doubtful; see the notes after them.", "values": {"refractive_index_at_long_wavelengths": 1.65, "electronic_permittivity": 2.73, "refractive_index_at_589_nm": 1.67, "birefringence_at_long_wavelengths": 0.001, "birefringence_at_589_nm": 0.001, "abbe_number": 47, "onset_of_direct_absorption_at_1_per_μm_eV": 5.99, "onset_above_band_gap_eV": 0.04, "onset_of_direct_absorption_at_10_per_μm_eV": 6.05, "direct_absorption_at_589_nm_per_μm": 0, "efficiency_of_an_ideal_solar_cell_0.5_μm_thick_by_direct_absorption_percent": 0.0}, "structure": {"cell": {"a": 7.439, "b": 12.873, "c": 7.421, "beta": 109.53}, "sites": [["Fr", "2a", 0, 0, 0], ["Fr", "4g", 0, 0.3337, 0], ["Fr", "4h", 0, 0.1667, 0.5], ["Tl", "2d", 0, 0.5, 0.5], ["F", "4i", 0.2677, 0, 0.742], ["F", "8j", 0.2361, 0.3436, 0.7394]], "relaxed_in": "r²SCAN", "starting_structure": "a guess, made by putting other elements into another crystal's structure, with its cell estimated from like compounds, by learned potentials and a fit to DFT's volumes"}, "ground_state": {"method": "r²SCAN", "program": "dft", "energy_above_hull_meV_per_atom": 22, "magnetic_order": "none"}, "notes_on_the_results": {"notes": ["Every transition is moved up by 0.79 eV, which makes the least direct gap 5.99 eV, as in HSE06. The band gap in HSE06 is 5.95 eV, and without phonons nothing is absorbed between the two.", "The transition across r²SCAN's least direct gap, at the zone-boundary point k = (0, 0, 0.5), is allowed: its Kane energy 2|p|²/m is 1.98 eV, as a mean over polarisations.", "The polarisations' onsets lie close together: their spread, from where one reaches 1 per μm to where all do, is 0.03 eV.", "Up to 13 eV, the mean ε₂, smoothed by 0.1 eV, has peaks of 1.8 at 6.2 eV, 1.9 at 6.6 eV, 1.8 at 7.3 eV and 2.1 at 9.9 eV.", "Spin–orbit coupling, which is left out, narrows the least direct gap by 0.28 eV, and may move the onsets by as much."]}, "run_times": {"this_property": ["HSE06 single point with band energies (12 atoms, 3×3×3 k-mesh, bands at 9 k-points): 25 s on 32 vCPUs (Intel Xeon).", "r²SCAN single point with independent-particle optics, 2 runs (12 atoms, 60 k-points): 36 s (1 k-point for the optics, 34 empty bands) and 23 min (60 empty bands, k·p interpolation between the k-points) on 4 vCPUs (Intel Xeon).", "Together these used 1.8 vCPU-hours."]}}